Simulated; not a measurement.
{"series": "Loss of a proton from Fe(II) with 1 × L, at a net charge of 0", "what_changes": "the ligand L", "about": "These values are gathered from the members' own records, and the series may have further members that aren't given here. A pair of members is compared in the methods that have both. The methods disagree on it if two put it in opposite orders, each by more than any stated margin, and it's otherwise too close to tell if one is within that margin. Signs are counted likewise. A percentage is null where the mean size is within the margin. Agreement between methods doesn't show that they're right.", "quantities": [{"quantity": "pKa, with 12 outer waters", "methods_and_checks": ["Single points in def2-TZVPD and SMD water, with any CCSD(T) in a local approximation (DLPNO) and near its basis limit, on B3LYP-D4's structures and vibrations of the lowest forms that a learned potential proposed, at 25 °C. Any CCSD(T) has ωB97M-V's outer waters. All methods share their arrangements, which scatter by about 6 kJ/mol a solute, so small differences between members may be chance. Against 183 pKa values of complexes and oxoacids that were measured, or follow from measured constants, ωB97M-V's values with 12 outer waters were 1.6 powers of ten off on average (26% of their mean size), with a mean error of −0.3. The other methods' average misses were: PBE0-D3(BJ) 2.2, r²SCAN-D4 2.6, CCSD(T) 2.1 (on 81). Between like-charged cases that differ only in the ion or the ligand, the 1548 changes were off by 55% of their measured mean size, and 90% of the 1221 of a power of ten or more had the right sign. Within one oxidation state, the 563 changes were off by 80% of their measured mean size, and 85% of the 362 of a power of ten or more had the right sign. The check of ωB97M-V, whose marks were 2 powers of ten, 50% and 85%, was missed. "], "members": [{"member": "1-hydroxyethane-1,1-diphosphonate", "note": "[Fe(C₂H₆O₇P₂)(H₂O)₄] ⇌ [Fe(C₂H₅O₇P₂)(H₂O)₄]⁻ + H⁺.", "ωB97M-V": 4.4, "PBE0-D3(BJ)": 4.1, "r²SCAN-D4": 3.7}, {"member": "L-tartrate", "note": "[Fe(C₄H₄O₆)(H₂O)₃] + 2 H₂O ⇌ [Fe(C₄H₄O₆)(OH)(H₂O)₄]⁻ + H⁺.", "ωB97M-V": 9.8, "PBE0-D3(BJ)": 10.2, "r²SCAN-D4": 7.4}, {"member": "catecholate", "note": "[Fe(C₆H₄O₂)(H₂O)₄] ⇌ [Fe(C₆H₄O₂)(OH)(H₂O)₂]⁻ + H₂O + H⁺.", "ωB97M-V": 11.2, "PBE0-D3(BJ)": 8.3, "r²SCAN-D4": 8.2}, {"member": "citrate", "note": "[Fe(C₆H₆O₇)(H₂O)₃] ⇌ [Fe(C₆H₅O₇)(H₂O)₃]⁻ + H⁺.", "ωB97M-V": 2.2, "PBE0-D3(BJ)": 1.2, "r²SCAN-D4": 1.0}, {"member": "malonate", "note": "[Fe(C₃H₂O₄)(H₂O)₄] ⇌ [Fe(C₃H₂O₄)(OH)(H₂O)₃]⁻ + H⁺.", "ωB97M-V": 9.6, "PBE0-D3(BJ)": 8.5, "r²SCAN-D4": 7.5}, {"member": "oxalate", "note": "[Fe(C₂O₄)(H₂O)₄] ⇌ [Fe(C₂O₄)(OH)(H₂O)₃]⁻ + H⁺.", "ωB97M-V": 7.5, "PBE0-D3(BJ)": 6.1, "r²SCAN-D4": 4.4}], "agreement": {"margin": 0.5, "all methods": {"on_each_member's_sign": {"agree": 6, "disagree": 0}, "on_each_pair's_order": {"agree": 12, "disagree": 1, "too_close_to_tell": 2}}, "PBE0-D3(BJ) against ωB97M-V": {"on_each_member's_sign": {"agree": 6, "disagree": 0}, "on_each_pair's_order": {"agree": 12, "disagree": 1, "too_close_to_tell": 2}, "mean_difference": -1.05, "mean_absolute_difference_as_percent_of_the_mean_size": 15.9, "mean_absolute_difference_in_changes_between_members_as_percent_of_their_mean_size": 31.4}, "r²SCAN-D4 against ωB97M-V": {"on_each_member's_sign": {"agree": 6, "disagree": 0}, "on_each_pair's_order": {"agree": 14, "disagree": 0, "too_close_to_tell": 1}, "mean_difference": -2.08, "mean_absolute_difference_as_percent_of_the_mean_size": 28.0, "mean_absolute_difference_in_changes_between_members_as_percent_of_their_mean_size": 28.0}}}, {"quantity": "pKa, with no outer waters", "methods_and_checks": ["Single points in def2-TZVPD and SMD water, with any CCSD(T) in a local approximation (DLPNO) and near its basis limit, on B3LYP-D4's structures and vibrations of the lowest forms that a learned potential proposed, at 25 °C. Each species' form was chosen by ωB97M-V, allowing for outer waters, and so needn't be its lowest without them, or in another method. Against 184 pKa values of complexes and oxoacids that were measured, or follow from measured constants, ωB97M-V's values with no outer waters were 3.7 powers of ten off on average (61% of their mean size), with a mean error of −1.6. The other methods' average misses were: PBE0-D3(BJ) 3.7, r²SCAN-D4 3.6, LC-ωPBE-D3(BJ) 3.8, CCSD(T) 4.3 (on 98). Between like-charged cases that differ only in the ion or the ligand, the 1583 changes were off by 91% of their measured mean size, and 87% of the 1256 of a power of ten or more had the right sign. Within one oxidation state, the 564 changes were off by 118% of their measured mean size, and 85% of the 363 of a power of ten or more had the right sign. The check of ωB97M-V, whose marks were 2 powers of ten, 50% and 85%, was missed. "], "members": [{"member": "1-hydroxyethane-1,1-diphosphonate", "note": "[Fe(C₂H₆O₇P₂)(H₂O)₄] ⇌ [Fe(C₂H₅O₇P₂)(H₂O)₄]⁻ + H⁺.", "ωB97M-V": 4.5, "PBE0-D3(BJ)": 7.2, "r²SCAN-D4": 5.5, "LC-ωPBE-D3(BJ)": 7.1}, {"member": "L-tartrate", "note": "[Fe(C₄H₄O₆)(H₂O)₃] + H₂O ⇌ [Fe(C₄H₄O₆)(OH)(H₂O)₃]⁻ + H⁺.", "ωB97M-V": 11.2, "PBE0-D3(BJ)": 12.4, "r²SCAN-D4": 10.4, "LC-ωPBE-D3(BJ)": 14.3}, {"member": "catecholate", "note": "[Fe(C₆H₄O₂)(H₂O)₄] ⇌ [Fe(C₆H₄O₂)(OH)(H₂O)₂]⁻ + H₂O + H⁺.", "ωB97M-V": 9.8, "PBE0-D3(BJ)": 12.0, "r²SCAN-D4": 11.1, "LC-ωPBE-D3(BJ)": 11.7}, {"member": "citrate", "note": "[Fe(C₆H₆O₇)(H₂O)₃] ⇌ [Fe(C₆H₅O₇)(H₂O)₃]⁻ + H⁺.", "ωB97M-V": 2.7, "PBE0-D3(BJ)": 5.6, "r²SCAN-D4": 4.3, "LC-ωPBE-D3(BJ)": 5.4}, {"member": "malonate", "note": "[Fe(C₃H₂O₄)(H₂O)₄] ⇌ [Fe(C₃H₂O₄)(OH)(H₂O)₂]⁻ + H₂O + H⁺.", "ωB97M-V": 8.4, "PBE0-D3(BJ)": 10.3, "r²SCAN-D4": 9.2, "LC-ωPBE-D3(BJ)": 10.1}, {"member": "oxalate", "note": "[Fe(C₂O₄)(H₂O)₄] ⇌ [Fe(C₂O₄)(OH)(H₂O)₃]⁻ + H⁺.", "ωB97M-V": 9.2, "PBE0-D3(BJ)": 11.9, "r²SCAN-D4": 10.2, "LC-ωPBE-D3(BJ)": 11.9}], "agreement": {"margin": 0.5, "all methods": {"on_each_member's_sign": {"agree": 6, "disagree": 0}, "on_each_pair's_order": {"agree": 12, "disagree": 1, "too_close_to_tell": 2}}, "PBE0-D3(BJ) against ωB97M-V": {"on_each_member's_sign": {"agree": 6, "disagree": 0}, "on_each_pair's_order": {"agree": 12, "disagree": 0, "too_close_to_tell": 3}, "mean_difference": 2.27, "mean_absolute_difference_as_percent_of_the_mean_size": 29.7, "mean_absolute_difference_in_changes_between_members_as_percent_of_their_mean_size": 19.3}, "r²SCAN-D4 against ωB97M-V": {"on_each_member's_sign": {"agree": 6, "disagree": 0}, "on_each_pair's_order": {"agree": 13, "disagree": 1, "too_close_to_tell": 1}, "mean_difference": 0.817, "mean_absolute_difference_as_percent_of_the_mean_size": 14.2, "mean_absolute_difference_in_changes_between_members_as_percent_of_their_mean_size": 22.8}, "LC-ωPBE-D3(BJ) against ωB97M-V": {"on_each_member's_sign": {"agree": 6, "disagree": 0}, "on_each_pair's_order": {"agree": 14, "disagree": 0, "too_close_to_tell": 1}, "mean_difference": 2.45, "mean_absolute_difference_as_percent_of_the_mean_size": 32.1, "mean_absolute_difference_in_changes_between_members_as_percent_of_their_mean_size": 16.0}}}]}